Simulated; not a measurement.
{"formula": "Ba2YCu3O7", "space_group": "Pmmm", "property": "the elastic constants, and the bulk, shear and Young's moduli", "method": {"name": "small strains, starting from the crystal as relaxed in rVV10", "program": "VASP 6.6.1", "run_in": "rVV10", "as_run": ["VASP strained the relaxed crystal, in rVV10."], "by_quantity": ["bulk modulus: rVV10, Hill's mean"], "in_general": "The cell is strained slightly along each independent direction, its atoms are relaxed, and the elastic constants are read from the stresses, in the ground state's own method and magnetic order. The moduli are Hill's means for a dense polycrystal at 0 K. They say how a perfect crystal gives at first, and nothing of when it yields or breaks. Our DFT code, VASP or ABINIT gives the forces and stresses, and our own scripts fit the constants to them. Outside our DFT code they also relax the atoms, and they correct VASP's stress for its cutoff."}, "notes": ["VASP strained the relaxed crystal, in rVV10."], "structure": {"cell": {"a": 3.841, "b": 3.948, "c": 11.782}, "sites": [["Ba", "2q", 0, 0, 0.3195], ["Y", "1a", 0, 0, 0], ["Cu", "1h", 0.5, 0.5, 0.5], ["Cu", "2t", 0.5, 0.5, 0.1482], ["O", "1d", 0.5, 0, 0.5], ["O", "2r", 0, 0.5, 0.1201], ["O", "2s", 0.5, 0, 0.1224], ["O", "2t", 0.5, 0.5, 0.3392]], "relaxed_in": "rVV10", "starting_structure": "a measured one from the Crystallography Open Database"}, "values": {"bulk_modulus_in_GPa": 118, "shear_modulus_in_GPa": 55, "Young's_modulus_in_GPa": 144}, "notes_on_the_results": {"notes": ["Elastic constants in GPa (atoms relaxed under strains of about 2%, x along a and y in the plane of a and b): C₁₁ = 211, C₁₂ = 120, C₁₃ = 66.6, C₂₂ = 226, C₂₃ = 65.5, C₃₃ = 156, C₄₄ = 49.5, C₅₅ = 41.5, C₆₆ = 82.5.", "A polycrystal, by Hill's mean: bulk modulus 118 GPa, shear modulus 55.5 GPa, Young's modulus 144 GPa, Poisson's ratio 0.30."]}, "run_times": {"this_calculation": ["The learned potential PET-OMat, finite-difference Hessian to precondition DFT's relaxation, 6 runs (13 atoms): 13 to 16 s each on 4 vCPUs (AMD EPYC), summing to 86 s.", "VASP, rVV10 relaxation in a fixed cell for the elastic constants, 6 runs (13 atoms, 1,125 k-points): from 42 min (3 steps) to 86 min (4 steps) on 16 vCPUs (AMD EPYC), summing to 6.4 h.", "Together these used 102 vCPU-hours."]}}